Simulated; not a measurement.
{"formula": "RhSnS", "space_group": "P2_1/c", "property": "dielectric response", "method": {"name": "r²SCAN perturbation theory, at 0 K", "program": "dft", "known_error": "In our tests against measurements, in r²SCAN, electronic permittivities over 5, in transition metals' compounds, were typically 16% too high (12 crystals), and static ones from 20 to 40 were 16% off (20, mostly measured at room temperature)."}, "notes": ["The indices and the reflectance, at normal incidence, hold well below the gap and above the vibrations, and the polarisability is by Clausius and Mossotti's relation. A single permittivity is a mean over directions, and the single index and the reflectance follow from the mean electronic permittivity. The principal indices are listed lowest first, and the birefringence is their spread.", "Tensors have x along a and y in the plane of a and b, and a Born tensor is that of the atom at its site's listed position, with a row for each direction of the field.", "The listed frequencies are harmonic, at Γ and transverse, with each degenerate set given once. Stability away from Γ wasn't calculated.", "The values leave out spin–orbit coupling."], "caution": "Some of these results are doubtful; see the notes after them.", "values": {"static_permittivity": 33.8, "electronic_permittivity": 23.0, "ionic_permittivity": 10.9, "refractive_index": 4.79, "principal_refractive_indices": [4.692, 4.696, 4.984], "birefringence": 0.292, "reflectance_below_the_gap": 0.429, "electronic_polarisability_Å3_per_formula_unit": 11.8, "static_permittivity_tensor": [[33.8, 0, 4.9], [0, 29.8, 0], [4.9, 0, 37.9]], "electronic_permittivity_tensor": [[23.5, 0, 1.4], [0, 22.1, 0], [1.4, 0, 23.4]], "born_charges_e": [{"site": "Rh", "mean": -4.95, "tensor": [[-5.08, -0.2, -1.13], [-0.64, -4.05, 0.72], [-1.2, 0.32, -5.72]]}, {"site": "Sn", "mean": 3.87, "tensor": [[3.78, -0.05, 0.63], [0.18, 3.54, -0.24], [0.06, -0.3, 4.27]]}, {"site": "S", "mean": 1.08, "tensor": [[1.3, -0.31, 0.51], [-0.02, 0.5, -0.27], [1.14, -0.17, 1.45]]}], "infrared_active_frequencies_cm-1": [112, 118, 141, 166, 168, 179, 181, 192, 197, 257, 263, 306, 309, 357, 361], "permittivity_that_each_adds": [0.31, 0.58, 1.12, 2.2, 0.13, 0.13, 2.65, 1.27, 1.01, 1.15, 0.01, 0.06, 0.04, 0.08, 0.13], "other_optical_frequencies_cm-1": [90, 93, 118, 119, 136, 144, 170, 176, 194, 198, 228, 231, 265, 272, 289, 321, 349, 392], "highest_polar_longitudinal_frequency_cm-1": 364}, "structure": {"cell": {"a": 6.234, "b": 6.208, "c": 6.264, "beta": 111.93}, "sites": [["Rh", "4e", 0.2024, 0.0128, 0.1945], ["Sn", "4e", 0.3516, 0.6319, 0.1272], ["S", "4e", 0.1499, 0.1313, 0.8186]], "relaxed_in": "r²SCAN", "starting_structure": "a calculated one from the Alexandria database"}, "ground_state": {"method": "r²SCAN", "program": "dft", "energy_above_hull_meV_per_atom": 0, "magnetic_order": "none"}, "notes_on_the_results": {"notes": ["The k-mesh may be coarse for the vibrations. It wasn't refined further, since a small error in their forces would change the static permittivity by under 4%.", "The least direct gap is only 0.61 eV in r²SCAN, whose gaps are usually too narrow, so the electronic permittivity and the figures that grow with it may be too large. In our tests r²SCAN's ε∞ was 7% above measurement in GaAs, but 29% in Cu₂O, whose band edge has d states.", "Of the 10.9 that the ions add to the mean permittivity, 2.65 comes from the vibration at 181 cm⁻¹ (kinetic energy 65% Rh and 34% Sn), 2.20 from that at 166 cm⁻¹ (55% Sn and 39% Rh) and 1.27 from that at 192 cm⁻¹ (48% Rh and 47% Sn). The lowest vibration that adds 0.1 or more is at 112 cm⁻¹ (77% Sn and 19% Rh), and adds 0.31. The polar vibrations' mean frequency, weighted by what each adds and taken over inverse squares, is 171 cm⁻¹.", "The lowest optical vibration's kinetic energy is 81% Sn and 12% Rh, and the highest one's 96% S.", "With so narrow a gap the electronic permittivity can be far off.", "The structure's symmetry forbids piezoelectricity.", "The remaining notes are on the crystal's structure and ground state.", "In r²SCAN, a gap as narrow as this crystal's is often half the real one, or less."]}, "run_times": {"this_property": ["r²SCAN DFPT Γ-point phonons, permittivity and Born charges with their ground state (12 atoms, 180 k-points, 8×8×8 k-mesh for the density and further k-points of its own for the field's response): 4.0 min on 16 vCPUs (AMD EPYC)."]}}